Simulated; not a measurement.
{"formula": "Cr3GaN", "space_group": "P-4m2", "property": "surface energy and work function", "of": {"face": "(1 1 0)", "terminations": ["CrGaN, with 2 Cr at 1.41 Å beneath it as cut", "2 Cr, with CrGaN at 1.41 Å beneath it as cut"]}, "method": {"name": "r²SCAN on a slab", "program": "dft", "known_error": "In our r²SCAN tests on four faces of Fe and Ni, work functions were 0.25 to 1.0 eV too low, and Fe's mean surface energy matched measurement; other magnets' are untested."}, "notes": ["The slab was started in the crystal's magnetic order, and no other was tried at the face.", "The surface stress is rough: in our test on one face of a metal, it went from 0.8 to 1.9 N/m with the mesh and the thickness.", "The moments are sizes, for each element's outermost atoms, however deep those lie. Each is within a sphere whose radius is about 0.4 of its atom's shortest bond, so a change in that bond at the face changes the value by that alone.", "The cut breaks 26.9 Cr–Cr (2.66 to 2.97 Å), 26.9 Cr–Ga (2.66 to 2.97 Å) and 9.0 Cr–N (2.00 Å) bonds per nm², for the two new faces together.", "The slab's two sides differ, so its energy and stress are their means, and any pair of numbers is in the order of the terminations.", "The slab is bare and stoichiometric. A learned potential (PET-OMat) chose its cut and starting positions, from which r²SCAN relaxed it, with its middle held. A reconstruction may have been missed, and no other thickness was tried.", "The remaining notes are on the crystal's structure and ground state.", "A non-collinear magnetic order, of which none was calculated, may be lower.", "r²SCAN can give a metal moments that are too large, or that the real one lacks, and can choose the wrong order."], "structure": {"cell": {"a": 3.977, "c": 3.963}, "sites": [["Cr", "1a", 0, 0, 0], ["Cr", "2g", 0, 0.5, 0.4449], ["Ga", "1b", 0.5, 0.5, 0], ["N", "1d", 0, 0, 0.5]], "relaxed_in": "r²SCAN", "starting_structure": "a calculated one from the Materials Project", "slab": {"atoms": 40, "thickness_A": 11.2, "surface_cell": {"a": 5.62, "b": 7.93, "gamma": 90.0}}}, "values": {"mean_surface_energy_J_per_m2": 1.95, "work_function_eV": [4.27, 3.89], "mean_tensile_surface_stress_averaged_over_directions_N_per_m": 1.3, "outer_atoms_move_out_from_slab_middle_A": [{"Ga": -0.11, "Cr": 0.03, "N": -0.08}, {"Cr": -0.05}], "moment_within_spheres_of_topmost_atoms_μB": [{"Cr": 2.61}, {"Cr": 3.04}], "their_moment_within_spheres_in_the_crystal_μB": [{"Cr": 2.43}, {"Cr": 2.4}]}, "ground_state": {"method": "r²SCAN", "program": "dft", "energy_above_hull_meV_per_atom": 45, "magnetic_order": "antiferromagnetic"}, "notes_on_the_results": {"notes": ["Another cut of this face gives 1.88 J/m².", "The remaining notes are on the crystal's structure and ground state.", "The crystal's relaxation began in space group Pm-3m with 5 atoms in the primitive cell, and didn't keep that symmetry."]}, "run_times": {"this_property": ["The learned potential PET-OMat, first guess at the structure, which DFT may not use (10 atoms): 8 s on 4 vCPUs (AMD EPYC).", "The learned potential PET-OMat, screening and relaxations of candidate slabs, 3 runs (at most 96 atoms): from 50 s (1 face) to 3.4 min (12 faces) on 16 vCPUs, summing to 5.2 min.", "r²SCAN relaxation in a fixed cell, 4 runs (spin-polarised, cell with vacuum): from 62 s (30 atoms, 50 k-points, 7 steps) to 5.7 min (40 atoms, 35 k-points, 12 steps) on 16 vCPUs (AMD EPYC), summing to 9.9 min.", "r²SCAN single point, 7 runs (spin-polarised): from 19 s (10 atoms, 1,764 k-points) to 2.9 min (40 atoms, 70 k-points, cell with vacuum) on 16 vCPUs (AMD EPYC), summing to 8.8 min.", "Together these used 6.4 vCPU-hours.", "These runs were for 4 cuts of its faces together."]}}